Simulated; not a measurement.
{"formula": "Y8SiP3Te4", "space_group": "R-3m", "property": "relaxed structure and formation energy", "method": {"name": "r²SCAN+rVV10", "program": "dft"}, "notes": ["A learned potential took the relaxation's first steps, and DFT finished it. No distortion of lower symmetry was looked for, except any that an order of spins or orbitals brings, so the crystal may be unstable against one.", "The values with spin–orbit coupling rest on a further run, with no atom moved. All the others leave it out.", "The hull is built from a list of measured and predicted phases of these elements, in the same method. Most of those were relaxed by a learned potential and then loosely by DFT, which in a few left the potential's cell as it was.", "In our tests the cohesive energies of 22 transition metals missed by 0.4 eV per atom on average, and a compound carries its elements' errors in proportion.", "The states at the Fermi level are averaged over about 0.1 eV.", "A label such as Y1 counts that element's sites, in the structure's order.", "Our list of phases has no other structure of this formula, so none was compared."], "structure": {"cell": {"a": 8.27, "c": 21.093}, "sites": [["Y", "6c", 0, 0, 0.2627], ["Y", "18h", 0.1665, 0.8335, 0.5952], ["Si", "3a", 0, 0, 0], ["P", "9e", 0.5, 0, 0], ["Te", "3b", 0, 0, 0.5], ["Te", "9d", 0.5, 0, 0.5]], "relaxed_in": "r²SCAN+rVV10", "before_relaxation": {"source": "a calculated one from the Alexandria database", "space_group": "R-3m", "cell": {"a": 8.303, "c": 21.194}, "sites": [["Y", "6c", 0, 0, 0.2631], ["Y", "18h", 0.1664, 0.8336, 0.5955], ["Si", "3a", 0, 0, 0], ["P", "9e", 0.5, 0, 0], ["Te", "3b", 0, 0, 0.5], ["Te", "9d", 0.5, 0, 0.5]]}}, "values": {"formation_energy_eV_per_atom": -1.703, "energy_above_hull_meV_per_atom": 7, "cohesive_energy_eV_per_atom": 5.47, "band_gap_eV": 0.0, "states_at_fermi_level_per_eV_per_atom": 0.34, "unenhanced_sommerfeld_coefficient_mJ_per_K2_per_mol_of_atoms": 0.8, "density_g_per_cm3": 5.35, "volume_Å3_per_atom": 26.02, "magnetic_order": "none", "formation_energy_with_spin_orbit_eV_per_atom": -1.699, "band_gap_with_spin_orbit_eV": 0.0, "states_at_fermi_level_with_spin_orbit_per_eV_per_atom": 0.34, "dimensions_of_bonding": 3, "is_polar": false, "nearest_neighbours_Å": {"Y–P": 2.81, "Y–Si": 2.83, "Y–Te": 3.12}, "neighbours": {"Y1": "3 P at 2.81 Å and 3 Te at 3.13 Å [YP₃Te₃ octahedron, angles 83 to 95°]", "Y2": "2 P at 2.82 Å, 1 Si at 2.83 Å and 3 Te at 3.12 Å", "Si": "6 Y at 2.83 Å [octahedron, angles 86 to 94°]", "P": "6 Y (2 at 2.81 and 4 at 2.82 Å)", "Te1": "6 Y at 3.12 Å", "Te2": "6 Y (4 at 3.12 and 2 at 3.13 Å)"}, "shortest_distances_of_other_pairs_Å": {"Y–Y": 3.83}, "lowest_mixture_of_other_formulas": [{"formula": "Y3P2Te", "space_group": "P6_3/mmc", "share_of_atoms": 0.375, "formation_energy_eV_per_atom": -1.874, "structure_is_by_analogy": true}, {"formula": "Y3SiTe2", "space_group": "Fddd", "share_of_atoms": 0.375, "formation_energy_eV_per_atom": -1.46, "structure_is_by_analogy": true}, {"formula": "Y2PTe", "space_group": "P6_3/mmc", "share_of_atoms": 0.25, "formation_energy_eV_per_atom": -1.838, "structure_is_by_analogy": true}], "energy_above_that_mixture_meV_per_atom": 7}, "notes_on_the_results": {"notes": ["Through its 3 P and 3 Te, Y1 shares edges with 12 Y, and corners with 6 Y (Y–P/Te–Y 180°). Through its 2 P and 3 Te, Y2 shares edges with 8 Y, and corners with 9 Y (Y–P/Te–Y 83 to 180°). That count leaves out Si.", "The formation energy is relative to hcp Y (ferromagnetic in r²SCAN+rVV10, unlike the real metal; the moments lower that metal by about 40 meV per Y atom), diamond Si, black P (measured enthalpies usually start from red P or else from white P, which lies higher) and trigonal Te.", "The relaxed crystal is itself among the listed phases, one from Alexandria.", "No lower state came from starting with parallel spins."], "on_the_method": {"known_error": "On compounds with a large volume per atom in our tests, it missed measured formation enthalpies by 0.06 eV per atom and volumes by 1.7% on average. Its competing phases and elements may have used any of our builds. Put on one zero, their energies agreed within 0.13 meV per atom in nine of ten, but about one magnetic run in fifty ended in another state."}}, "run_times": {"relaxation_and_ground_state": ["The learned potential PET-MAD, first guess at the structure, which DFT may not use (16 atoms): 15 s on 4 vCPUs (AMD EPYC).", "r²SCAN+rVV10 single point, 2 runs (16 atoms): 14 s (108 k-points, light settings) and 18 s (3×3×3 k-mesh, spin-polarised) on 4 vCPUs (AMD EPYC).", "r²SCAN+rVV10 single point, 3 runs (16 atoms): from 9 s (108 k-points, spin-polarised, light settings) to 13 s (8×8×8 k-mesh) on 16 vCPUs (AMD EPYC), summing to 32 s.", "r²SCAN+rVV10 relaxation (16 atoms, 98 k-points, 5 steps): 17 s on 16 vCPUs (AMD EPYC).", "r²SCAN+rVV10 single point with band energies (16 atoms, 5×5×5 k-mesh, bands at 65 k-points): 15 s on 16 vCPUs (AMD EPYC).", "r²SCAN+rVV10 single point with density of states (16 atoms, 4×4×4 k-mesh, 8×8×8 k-mesh for the density of states): 13 s on 16 vCPUs (AMD EPYC).", "r²SCAN+rVV10+SOC single point with density of states (16 atoms, 4×4×4 k-mesh, 8×8×8 k-mesh for the density of states): 34 s on 16 vCPUs (AMD EPYC).", "Together these used 33 vCPU-minutes."]}}